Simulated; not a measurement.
{"film": "Ir", "face": "Ir(111)", "precursor": "Ir(EtCp)(chd)", "co_reactants": ["CH3CH2OH"], "abbreviations": {"EtCpH": "1-ethylcyclopentadiene, C7H10", "EtCp": "ethylcyclopentadienyl, C7H9", "chd": "1,3-cyclohexadiene, C6H8", "C6H6": "benzene, C6H6"}, "about": "A calculated cycle of thermal atomic layer deposition (ALD), in growth on one face of the film itself, so it says nothing of nucleation on another material. Its values are calculated, and use a measurement only where they say so. The precursor and the process may never have been tried, and volatility wasn't calculated. * marks an adsorbed species, (g) a gas and (s) a solid. Formulas show which atoms are joined, and no multiple bonds.", "caveat": "In rev-vdW-DF2's tests of this slab with Cl, CO and an adatom, a finer k-mesh than the energies' moved an energy of adsorption by up to 0.02 eV (1.0%), a wider cell (where the site was the same) by 0.05 eV (2.3%), and more held layers by 0.06 eV (2.9%), where the percentages are of those energies' mean size.", "series": ["Thermal ALD on Ir(111) with CH3CH2OH, in which the metal's precursor changes", "Thermal ALD on Ir(111) from Ir(EtCp)(chd), in which the co-reactant changes", "Thermal ALD from Ir(EtCp)(chd) and CH3CH2OH, in which the film or its face changes"], "conditions": "Ir(EtCp)(chd) at 10 Pa for 2 s, then CH3CH2OH at 100 Pa for 10 s, each followed by 5 s in vacuum.", "method": {"slab": "The slab was cut from the crystal at rev-vdW-DF2's lattice (a = 3.859 Å), and is 11.1 Å thick, with its lowest 67% of atoms held.", "dft": "Plane-wave PAW DFT in our DFT code. Each adsorbed fragment and each step was calculated alone on a slab about 11 to 14 Å wide. Learned potentials proposed poses and paths, and rev-vdW-DF2 gave the structures and the adsorbates' harmonic vibrations. r²SCAN+rVV10, optB88-vdW and RPBE are single points on those. optB88-vdW is close kin to rev-vdW-DF2, so their agreement shows little. RPBE has no dispersion, and can leave a molecule unbound on those structures, which acts as a false barrier to its landing, so its kinetics means little for bulky precursors.", "network": "The steps were listed by rule: the loss of each ligand, the scissions of small fragments, chosen transfers of H and of ligands, and the ways to volatile products. A step outside that list may be faster. A metal complex or silane that any of our cycles doses is taken only in the pose in which it lands, even where a step makes it on the face. Some have a form that is lower by 0.2 to about 2 eV, so such a step can be far too slow. A larger ligand breaks down only by the one or two routes that a rough search with the learned potential PET-MAD found easiest, and takes H in one order. That choice matters: for one Ru precursor, adding other cycles' carbon fragments cut the growth 7 to 600 times, and the precursor's own deposition thousands of times.", "rates": "Harmonic transition-state theory, on the adsorbates' own modes less a saddle's lowest, with those under 50 cm⁻¹ raised to that, and ideal gases with their full entropy. There's no tunnelling, and equivalent paths count once. Diffusion and a molecule's landing in its adsorbed state are assumed to have no barrier. An atom joins or leaves a solid, with no barrier, as a bare adatom. On a flat face a lone one usually lies well above the solid, so the last ligand may leave more easily at a real step or island. A metal atom can also do so with one of the face's O, as at a kink, and in a further run with one halogen. Either can give etching, which may or may not be real. Where DFT's layers of a compound film's own elements, or of Al or Zn, gather into islands, atoms also pass straight between those and the solids, which can speed etching as well as growth, though a step's values are a lone adatom's. Other atoms first have to leave theirs.", "simulation": "Our own mean-field rate equations, with 15 sites a nm² and nothing fitted to measurements, ran from the clean face for up to 100 cycles. Residues can go on building up for thousands, so even a growth that isn't marked as still changing may later fall, or stop. By-products never return, one with a metal, Si or B but no C or H leaves no faster than its vapour pressure in that functional allows (where it isn't also a reactant, and the calculated solids and 100 Pa of O2 can make it up; RPBE's is often many powers of ten above the others', and can give false etching), and the face keeps its structure. In a cycle, residues stay on top and block the face, and a solid that their chemical potentials favour is only noted. The precursor was also run by itself, on the steps that all its cycles on this face share, and once more with its metal's carbides, nitrides, oxides and phosphides free to grow and one atomic layer of the film within reach. Any carbon of its own can also become graphite, with no barrier, in a third such run, and in no other. In those three its own O, and its N except on a nitride, are crowded as its other fragments are. No other solid has a surface of its own, so the model can miss the growth of an oxide that ends a real window. The cycles ended sooner only where they repeated exactly, or were very slow to integrate. Any others are marked as still changing if their deposit varied by over 5% plus 0.005 atoms a nm² in the last 30, unless they swing. A swing's mean can depend on the time steps. Bare foreign adatoms that are under 1e-20 a site name no solid, unless the face also holds islands of them, or bare carbon chains.", "crowding": "A fragment's binding weakens as in DFT's layers of it, or of one with the same two or more atoms other than H, and steeply beyond the densest, which a small cell can make too sharp for a large ligand. Any other, and NH3, is raised by the layer's spreading pressure times its van der Waals footprint, and if it's volatile by at most its binding. Any attraction in DFT's layers is left out, unless single atoms gather into islands. A gas with a calculated vapour pressure counts as volatile above 1e-4 Pa, a sharp switch that can itself start or stop the growth. Only this cycle's own layers lend their curves, so another cycle on this face may crowd the same fragment differently. A molecule that may lie on top of the layer takes almost no room, so one that evaporates slowly can pile up past a layer. A metal complex's saddle is raised as its reactants are, and any other by the mean of its two sides. There are no hydrogen bonds between unlike species, so NH3 and H2O are hindered too much. In 5678 of our rev-vdW-DF2 calculations of a fragment or a saddle in a layer of another, made after this rule was chosen, the mean rise was 0.52 eV, and 0.80 eV by this rule, whose mean error was 0.50 eV (77% of the rises' mean size). 40% of those layers were of O, CO, Cl or F, and 75% on pure metals. A full layer can jam, since a step's products need their whole size in it, which can give a false lack of growth. Growth can be very sensitive to those sizes: making one residue 7% smaller cut one cycle's a hundredfold, and giving fragments that differ only in H their own sizes, in place of one, moved some onsets by over 200 K, in several functionals alike. The model also assumes that H crowds only H, that bare metal atoms crowd only each other, that a co-reactant's own O, N, halogen, Si, B, Al or Zn species crowd only each other (but for O beside a halide or oxide precursor), and that all the rest crowd each other. In DFT's layers those groups do crowd each other. The assumption stands in for a real layer's defects and for reactions on top of it, so the groups' amounts can add up to more than a real face holds. One further run has a single group. Where a layer was calculated in two cells, and its lone fragment binds more strongly in the wider one than in the narrower, that gain is left out, as is any smaller repulsion."}, "checks_against_measurements": ["This model missed our pass mark against published processes (70% of each outcome right, and temperatures within 50 K, better than guessing their median and 75% in order). So did an earlier version, whose cases guided its changes. It ran at its own doses, on flat faces, and is fitted to no case, but wasn't built blind to any. Growth counted, self-limited or not, at any temperature that the paper tried, unless one foreign solid stayed favoured. The figures are rev-vdW-DF2's. Its new cases are too few for a pass. Of 6 processes that grew the metal, it grew it in 3, but all of those are just old cases with one more dose. In 6 that grew an oxide or a nitride, it grew no metal, but nothing else either. For 7 precursors, its temperatures of decomposition were a mean 219 K from the published ones (42% of the absolute temperature; +162 K with its sign), or 120 K (23%; +40 K) if their carbon can become graphite, against 85 K for guessing their median. Many of the published ones are only upper bounds, and one is disputed. On the old cases, which are no test of the changes, it grew the metal in 19 of the 24 that did (RPBE in 4, and rev-vdW-DF2 in 2 if every adsorbate crowds every other), and wrongly in 3 of the 11 that didn't. It was off by 78 K (16%; +58 K) in 18 lowest reported temperatures of growth, against 47 K for guessing, and by 267 K (50%; +255 K) in 8 of decomposition, or 126 K (24%; +37 K) with graphite, against 86 K. Temperatures outside 50 to 650 °C count as those ends, and without graphite 9 of the 15 precursors didn't decompose below 650 °C. Most of the processes that grew the metal burn the ligands of Ru, Rh or Ir, and none confirms the model's growth from a chloride, or of a silicide or an aluminide.", "Against the tabulated enthalpies of 26 whole reactions of 12 precursors (halides, carbonyls and RuO₄), for each molecule of precursor, the mean absolute error was 1.57 eV (47% of the mean size) in rev-vdW-DF2, 1.59 (47%) in r²SCAN+rVV10, 1.94 (57%) in optB88-vdW and 1.76 (52%) in RPBE. Every one was too far uphill in every method, so the methods' spread doesn't show this error. VASP repeated three of them in all but RPBE, and was a further 0.05 to 0.36 eV uphill (2% to 13% of the error). In rev-vdW-DF2, 93 differences between them of over 0.3 eV (5.1 on average) were 15% off, and 95% had the right sign. So rev-vdW-DF2 missed our pass mark (0.5 eV and 15%). For 3 that burn two precursors' ligands, the mean absolute error was 5.53 eV (8.9% of the mean size) in rev-vdW-DF2, 4.46 (7.1%) in r²SCAN+rVV10, 5.67 (9.1%) in optB88-vdW and 4.88 (7.8%) in RPBE. So rev-vdW-DF2 missed our pass mark (the same).", "Against 15 barriers of small molecules on Ru, Rh, Ir and NiAl, derived from measurements (three are those of functionals that match molecular beams, one of them RPBE), the mean absolute error was 0.41 eV (46% of the mean size) in rev-vdW-DF2, 0.50 (55%) in r²SCAN+rVV10, 0.35 (39%) in optB88-vdW and 0.16 (18%) in RPBE. On average rev-vdW-DF2 put the 7 from the gas 0.56 eV (77%) too low, the 5 splittings on the surface 0.29 eV (31%) too low and the 3 recombinations 0.28 eV (22%) too high. In rev-vdW-DF2, 29 differences between them of over 0.2 eV (0.87 on average) were 58% off, and 86% had the right sign. So rev-vdW-DF2 missed our pass mark (0.2 eV and 25%, with differences under 50% off and 85% right in sign). RPBE met it. Trends between faces are barely tested. No measured case had a halogen, a precursor or a large ligand, or was on Mo or a silicide.", "Against 9 binding energies of H, O and small molecules on Ru, Rh and Ir, derived from measurements, the mean absolute error was 0.33 eV (29% of the mean size) in rev-vdW-DF2, 0.49 (43%) in r²SCAN+rVV10, 0.33 (29%) in optB88-vdW and 0.29 (25%) in RPBE. In rev-vdW-DF2, all of them were too strong. RPBE's error is mostly that of NH₃ and two alkanes, which it binds too weakly or not at all. In rev-vdW-DF2, 7 differences between them of over 0.2 eV (0.61 on average) were 25% off, and 100% had the right sign. So rev-vdW-DF2 missed our pass mark (0.2 eV and 25%, with differences under 50% off and 85% right in sign). Trends between faces are barely tested. No measured case had a halogen, a precursor or a large ligand, or was on Mo or a compound."], "this_network": {"fragments": 96, "steps": {"with a saddle": 123, "with no saddle on their lowest proposed path": 1, "with an estimated top": 4}, "layers": 12}, "how_steps_are_given": "Each functional's list is the reaction energy and the barrier (electronic, in eV), and log10 of the rate constant per second at 200, 300 and 400 °C. All are for the bare face, and count from reactants that lie apart, so crowding changes them. A rate is the constant times each reactant's coverage, and a landing's is for one site at its dose's pressure. The bonds and the prefactor are rev-vdW-DF2's, and the prefactor goes with the electronic barrier at 300 °C. The lists of fastest steps rank only scissions, chosen transfers and desorption, and not additions or most other reverse steps, which may be faster.", "cycle": {"simulation": "rev-vdW-DF2's at 400 °C", "outcome": "no growth of Ir, with solid C favoured", "route": "A closed route for one unit of film, which doesn't run at any useful rate. It's pieced together from the commonest steps in any of that simulation's cycles, with a preference for taking up a co-reactant and for ordinary by-products.", "net": {"reaction": "Ir(EtCp)(chd)(g) + 9/2 CH3CH2OH(g) → Ir(s) + 9/2 CH3CHO(g) + 13/2 C2H4(g)", "electronic energy, and free energy at 200, 300 and 400 °C with each gas at 1 bar, in eV": {"rev-vdW-DF2": [5.08, -0.34, -1.3, -2.26], "r²SCAN+rVV10": [5.74, 0.32, -0.65, -1.61], "optB88-vdW": [4.64, -0.78, -1.75, -2.71], "RPBE": [3.38, -2.04, -3.01, -3.97]}, "agreement": "The functionals agree on the sign at 300 °C, where they differ by up to 2.36 eV, or 141% of its mean size.", "by_other_methods": {"about": "Enthalpy at 298 K, partly from measurement. The gases and the solid's free atoms are in each method, in Gaussians, with rev-vdW-DF2's vibrations. The atoms condense by their elements' measured enthalpies of sublimation (CRC Handbook, 2000), and a compound forms from its elements in rev-vdW-DF2. It has no spin–orbit coupling, whose lowering of a heavy atom would put deposition further downhill. No rate or simulation uses it. Against the tabulated enthalpies of 12 reductions of gaseous halides and oxides by H₂, the mean absolute error was 0.46 eV (20% of the mean size) in ωB97M-V, 0.55 (23%) in ωB97M(2) and 0.35 (15%) in CCSD(T). So ωB97M-V missed our pass mark (0.5 eV and 15%). On the 26 reactions by which the slabs' methods were checked, the mean absolute error was 0.72 eV (21% of the mean size) in ωB97M-V, 0.85 (25%) in ωB97M(2) and 0.32 (9.4%) in CCSD(T). On the 3 that burn ligands, the mean absolute error was 1.68 eV (2.7% of the mean size) in ωB97M-V, 1.68 (2.7%) in ωB97M(2) and 0.32 (2.1%) in CCSD(T) (on the 1 that gave a value). No scored case had Rh or Ir.", "enthalpy_at_25_°C_eV": {"CCSD(T)": 4.94, "ωB97M-V": 4.81, "ωB97M(2)": 5.73}}}, "doses": [{"dose": "Ir(EtCp)(chd)", "sum": "Ir(EtCp)(chd)(g) + 4 CCHCHC(C)CHC* + 11 CCHCHC* → Ir(s) + CCHCHCHC* + 16 CHCCHCHC*", "steps": [{"step": "Ir(EtCp)(chd)(g) → Ir(EtCp)(chd)*", "rev-vdW-DF2": [-1.29, 0.0, 3.6, 3.6, 3.5], "r²SCAN+rVV10": [-1.71, 0.0, 3.6, 3.6, 3.5], "optB88-vdW": [-1.39, 0.0, 3.6, 3.6, 3.5], "RPBE": [0.55, 0.55, -7.9, -6.9, -6.1]}, {"step": "Ir(EtCp)(chd)* → Ir(cyclo[CH2CHCHCHCHCH])(EtCp)* + H*", "rev-vdW-DF2": [-2.67, 0.52, 8.6, 9.6, 10.2], "r²SCAN+rVV10": [-2.94, 0.67, 7.0, 8.2, 9.1], "optB88-vdW": [-2.51, 0.51, 8.7, 9.6, 10.2], "RPBE": [-1.53, 0.06, 13.0, 13.1, 13.1], "bonds_at_the_saddle": "C–H 1.61 Å", "log10_prefactor": 14.1}, {"step": "Ir(cyclo[CH2CHCHCHCHCH])(EtCp)* → Ir(EtCp)* + cyclo[CH2CHCHCHCHCH]*", "rev-vdW-DF2": [-0.89, 0.58, 6.9, 7.9, 8.7], "r²SCAN+rVV10": [-1.0, 0.59, 6.8, 7.8, 8.6], "optB88-vdW": [-0.86, 0.59, 6.7, 7.8, 8.6], "RPBE": [-1.2, 0.55, 7.1, 8.1, 8.8], "bonds_at_the_saddle": "Ir–C 2.45 Å", "log10_prefactor": 13.0}, {"step": "Ir(EtCp)* → Ir(cyclo[C(CHCH3)CHCHCHCH])* + H*", "rev-vdW-DF2": [0.16, 0.78, 5.8, 7.0, 7.9], "r²SCAN+rVV10": [0.04, 0.83, 5.3, 6.6, 7.5], "optB88-vdW": [0.23, 0.81, 5.5, 6.8, 7.7], "RPBE": [0.61, 0.95, 4.0, 5.5, 6.6], "bonds_at_the_saddle": "C–H 1.87 Å", "log10_prefactor": 13.9}, {"step": "Ir(cyclo[C(CHCH3)CHCHCHCH])* → Ir* + cyclo[C(CHCH3)CHCHCHCH]*", "rev-vdW-DF2": [-0.03, 0.7, 2.7, 4.2], "r²SCAN+rVV10": [-0.05, 1.29, -0.6, 1.7, 3.3], "optB88-vdW": [0.04, 0.7, 2.7, 4.2], "RPBE": [0.49, 1.71, -5.0, -2.0, 0.2], "bonds_at_the_saddle": "Ir–C 2.68 Å", "log10_prefactor": 13.0}, {"step": "cyclo[C(CHCH3)CHCHCHCH]* → cyclo[C(CHCH2)CHCHCHCH]* + H*", "rev-vdW-DF2": [-0.11, 0.69, 6.5, 7.6, 8.4], "r²SCAN+rVV10": [-0.17, 0.67, 6.8, 7.9, 8.6], "optB88-vdW": [-0.03, 0.81, 5.4, 6.7, 7.6], "RPBE": [0.09, 0.87, 4.6, 6.1, 7.1], "bonds_at_the_saddle": "C–H 1.48 Å", "log10_prefactor": 13.7}, {"step": "cyclo[C(CHCH2)CHCHCHCH]* → cyclo[C(CHCH)CHCHCHCH]* + H*", "rev-vdW-DF2": [0.07, 0.71, 6.8, 8.0, 8.8], "r²SCAN+rVV10": [-0.05, 0.63, 7.7, 8.7, 9.4], "optB88-vdW": [0.15, 0.82, 5.6, 7.0, 7.9], "RPBE": [0.12, 0.77, 6.1, 7.4, 8.3], "bonds_at_the_saddle": "C–H 1.47 Å", "log10_prefactor": 14.2}, {"step": "cyclo[C(CHCH)CHCHCHCH]* → cyclo[C(CHC)CHCHCHCH]* + H*", "rev-vdW-DF2": [0.06, 0.56, 8.6, 9.4, 10.0], "r²SCAN+rVV10": [0.03, 0.53, 8.9, 9.7, 10.3], "optB88-vdW": [0.1, 0.62, 8.0, 8.9, 9.6], "RPBE": [0.09, 0.58, 8.3, 9.2, 9.8], "bonds_at_the_saddle": "C–H 1.54 Å", "log10_prefactor": 14.3}, {"step": "cyclo[C(CHC)CHCHCHCH]* → cyclo[C(CHC)CCHCHCH]* + H*", "rev-vdW-DF2": [0.53, 1.11, 2.8, 4.6, 5.9], "r²SCAN+rVV10": [0.48, 1.11, 2.7, 4.6, 5.9], "optB88-vdW": [0.61, 1.22, 1.5, 3.6, 5.0], "RPBE": [0.58, 1.19, 1.9, 3.9, 5.3], "bonds_at_the_saddle": "C–H 1.56 Å", "log10_prefactor": 14.3}, {"step": "cyclo[CH2CHCHCHCHCH]* → C6H6* + H*", "rev-vdW-DF2": [-0.47, 0.44, 9.3, 9.9, 10.4], "r²SCAN+rVV10": [-0.54, 0.41, 9.6, 10.2, 10.6], "optB88-vdW": [-0.41, 0.54, 8.2, 9.0, 9.6], "RPBE": [-0.35, 0.55, 8.1, 9.0, 9.6], "bonds_at_the_saddle": "C–H 1.50 Å", "log10_prefactor": 13.8}, {"step": "cyclo[C(CHC)CCHCHCH]* → cyclo[C(CHC)CCCHCH]* + H*", "rev-vdW-DF2": [0.47, 1.09, 3.6, 5.5, 6.9], "r²SCAN+rVV10": [0.55, 1.16, 3.0, 5.0, 6.4], "optB88-vdW": [0.32, 1.01, 4.5, 6.3, 7.5], "RPBE": [0.08, 0.84, 6.3, 7.8, 8.8], "bonds_at_the_saddle": "C–H 1.49 Å", "log10_prefactor": 15.2}, {"step": "C6H6* → cyclo[CCHCHCHCHCH]* + H*", "rev-vdW-DF2": [0.56, 1.2, 2.2, 4.2, 5.7], "r²SCAN+rVV10": [0.47, 1.16, 2.6, 4.5, 5.9], "optB88-vdW": [0.62, 1.29, 1.2, 3.4, 4.9], "RPBE": [0.6, 1.26, 1.6, 3.7, 5.2], "bonds_at_the_saddle": "C–H 1.58 Å", "log10_prefactor": 14.7}, {"step": "cyclo[C(CHC)CCCHCH]* → CCHCHC(C)CHC*", "note": "Its top is the highest of several saddles.", "rev-vdW-DF2": [-0.96, 0.18, 11.5, 11.8, 12.0], "r²SCAN+rVV10": [-1.16, 0.16, 11.7, 11.9, 12.1], "optB88-vdW": [-0.8, 0.26, 10.6, 11.0, 11.3], "RPBE": [-0.69, 0.26, 10.6, 11.0, 11.3], "bonds_at_the_saddle": "C–C 1.81 Å", "log10_prefactor": 13.3}, {"step": "CCHCHC(C)CHC* → CCHCHCCHC* + C*", "times": "5", "rev-vdW-DF2": [0.07, 1.46, -2.2, 0.4, 2.3], "r²SCAN+rVV10": [-0.01, 1.42, -1.8, 0.8, 2.6], "optB88-vdW": [0.04, 1.51, -2.7, 0.1, 2.0], "RPBE": [0.05, 1.61, -3.8, -0.9, 1.2], "bonds_at_the_saddle": "C–C 2.71 Å", "log10_prefactor": 13.3}, {"step": "cyclo[CCHCHCHCHCH]* → cyclo[CCCHCHCHCH]* + H*", "rev-vdW-DF2": [0.26, 1.01, 3.8, 5.6, 6.9], "r²SCAN+rVV10": [0.37, 2.1, 4.2, 5.7], "optB88-vdW": [0.09, 0.84, 5.6, 7.1, 8.1], "RPBE": [-0.25, 0.51, 9.1, 10.0, 10.7], "bonds_at_the_saddle": "C–H 1.23 Å", "log10_prefactor": 14.5}, {"step": "cyclo[CCCHCHCHCH]* → CCHCHCHCHC*", "rev-vdW-DF2": [-0.6, 1.0, 3.3, 5.1, 6.3], "r²SCAN+rVV10": [-0.85, 1.04, 2.9, 4.7, 6.0], "optB88-vdW": [-0.36, 1.08, 2.5, 4.4, 5.7], "RPBE": [-0.09, 1.03, 3.0, 4.8, 6.1], "bonds_at_the_saddle": "C–C 1.85 Å", "log10_prefactor": 13.9}, {"step": "CCHCHCHCHC* → CCHCHCHCC* + H*", "rev-vdW-DF2": [0.47, 1.58, -1.3, 3.4], "r²SCAN+rVV10": [0.55, 1.74, -3.0, 0.0, 2.2], "optB88-vdW": [0.34, 1.5, -0.5, 2.1, 4.0], "RPBE": [0.12, 1.29, 1.7, 4.0, 5.5], "bonds_at_the_saddle": "C–H 1.41 Å", "log10_prefactor": 15.3}, {"step": "CCHCHCCHC* → CHCCHCHC* + C*", "times": "5", "rev-vdW-DF2": [0.17, 1.29, -0.2, 2.1, 3.8], "r²SCAN+rVV10": [0.1, 1.31, -0.5, 1.9, 3.6], "optB88-vdW": [0.2, 1.27, -0.1, 2.2, 3.9], "RPBE": [0.21, 1.31, -0.4, 1.9, 3.6], "bonds_at_the_saddle": "C–C 2.23 Å", "log10_prefactor": 13.4}, {"step": "CCHCHCHCC* → CCHCHCHC* + C*", "rev-vdW-DF2": [-0.56, 0.9, 4.0, 5.6, 6.7], "r²SCAN+rVV10": [-0.75, 0.92, 3.8, 5.4, 6.6], "optB88-vdW": [-0.4, 1.0, 3.0, 4.8, 6.0], "RPBE": [-0.23, 1.04, 2.5, 4.4, 5.7], "bonds_at_the_saddle": "C–C 1.92 Å", "log10_prefactor": 13.5}, {"step": "C* + H* → CH*", "times": "11", "rev-vdW-DF2": [-0.47, 0.63, 6.5, 7.6, 8.4], "r²SCAN+rVV10": [-0.37, 0.68, 6.0, 7.2, 8.1], "optB88-vdW": [-0.5, 0.66, 6.2, 7.3, 8.2], "RPBE": [-0.54, 0.62, 6.6, 7.7, 8.5], "bonds_at_the_saddle": "C–H 1.53 Å", "log10_prefactor": 13.2}, {"step": "CCHCHC* + CH* → CHCCHCHC*", "times": "11", "note": "Its lowest proposed path had no saddle. Any further barrier is the height of a pose on that path over the lowest one.", "rev-vdW-DF2": [0.46, -1.8, 0.8, 2.7], "r²SCAN+rVV10": [0.66, 1.61, -4.1, -1.0, 1.1], "optB88-vdW": [0.28, 1.27, -0.4, 2.0, 3.6], "RPBE": [0.27, 1.25, -0.3, 2.1, 3.7], "log10_prefactor": 13.1}, {"step": "Ir* → Ir(s)", "reaction_energy_eV": {"rev-vdW-DF2": -1.83, "r²SCAN+rVV10": -1.93, "optB88-vdW": -1.73, "RPBE": -1.72}}]}, {"dose": "CH3CH2OH", "sum": "CCHCHCHC* + 16 CHCCHCHC* + 9/2 CH3CH2OH(g) → 4 CCHCHC(C)CHC* + 9/2 CH3CHO(g) + 11 CCHCHC* + 13/2 C2H4(g)", "steps": [{"step": "CCHCHCHC* → CHCHCHC* + C*", "rev-vdW-DF2": [0.59, 1.66, -4.9, -1.9, 0.2], "r²SCAN+rVV10": [0.45, 1.64, -4.8, -1.8, 0.3], "optB88-vdW": [0.71, 1.67, -5.1, -2.1, 0.1], "RPBE": [0.73, 1.72, -5.6, -2.5, -0.3], "bonds_at_the_saddle": "C–C 2.58 Å", "log10_prefactor": 12.6}, {"step": "CHCCHCHC* → CCHCHC* + CH*", "times": "12", "note": "Its lowest proposed path had no saddle. Any further barrier is the height of a pose on that path over the lowest one.", "rev-vdW-DF2": [-0.46, 3.3, 4.9, 6.1], "r²SCAN+rVV10": [-0.66, 0.95, 3.2, 4.9, 6.1], "optB88-vdW": [-0.28, 0.99, 2.8, 4.5, 5.8], "RPBE": [-0.27, 0.98, 2.9, 4.6, 5.8], "log10_prefactor": 13.2}, {"step": "CH3CH2OH(g) → CH3CH2OH*", "times": "9/2", "rev-vdW-DF2": [-0.79, 0.0, 5.1, 5.0, 5.0], "r²SCAN+rVV10": [-1.0, 0.0, 5.1, 5.0, 5.0], "optB88-vdW": [-0.83, 0.0, 5.1, 5.0, 5.0], "RPBE": [0.04, 0.04, 0.5, 0.8, 1.0]}, {"step": "CHCHCHC* → CCHCHC* + H*", "rev-vdW-DF2": [-0.28, 0.32, 11.0, 11.4, 11.7], "r²SCAN+rVV10": [-0.36, 0.27, 11.6, 11.9, 12.1], "optB88-vdW": [-0.21, 0.43, 9.9, 10.5, 11.0], "RPBE": [-0.22, 0.39, 10.3, 10.8, 11.2], "bonds_at_the_saddle": "C–H 1.46 Å", "log10_prefactor": 14.3}, {"step": "CH3CH2OH* → CH3CHOH* + H*", "times": "9/2", "rev-vdW-DF2": [-0.24, 0.66, 7.6, 8.6, 9.4], "r²SCAN+rVV10": [-0.35, 0.7, 7.2, 8.3, 9.1], "optB88-vdW": [-0.18, 0.75, 6.7, 7.9, 8.7], "RPBE": [0.0, 0.69, 7.4, 8.5, 9.2], "bonds_at_the_saddle": "C–H 1.60 Å", "log10_prefactor": 14.5}, {"step": "CCHCHC* → CHCHC* + C*", "times": "2", "rev-vdW-DF2": [0.53, 1.65, -3.9, -0.9, 1.2], "r²SCAN+rVV10": [0.42, 1.69, -4.3, -1.3, 0.9], "optB88-vdW": [0.54, 1.65, -4.0, -0.9, 1.2], "RPBE": [0.57, 1.69, -4.3, -1.2, 0.9], "bonds_at_the_saddle": "C–C 2.13 Å", "log10_prefactor": 13.6}, {"step": "CH3CHOH* → CH3CHO* + H*", "times": "9/2", "rev-vdW-DF2": [-0.01, 0.68, 7.4, 8.4, 9.1], "r²SCAN+rVV10": [-0.05, 0.77, 6.4, 7.5, 8.3], "optB88-vdW": [0.0, 0.71, 7.1, 8.1, 8.8], "RPBE": [0.1, 0.75, 6.7, 7.8, 8.6], "bonds_at_the_saddle": "O–H 1.43 Å", "log10_prefactor": 14.3}, {"step": "CH3CHO* → CH3CHO(g)", "times": "9/2", "rev-vdW-DF2": [0.92, 0.92, 9.1, 10.7, 11.7], "r²SCAN+rVV10": [1.19, 1.19, 6.3, 8.3, 9.7], "optB88-vdW": [0.9, 0.9, 9.3, 10.8, 11.9], "RPBE": [-0.11, 0.0, 13.0, 13.1, 13.1], "log10_prefactor": 18.8}, {"step": "CHCHC* → CHC* + CH*", "times": "2", "rev-vdW-DF2": [0.0, 1.27, 0.6, 2.9, 4.5], "r²SCAN+rVV10": [-0.08, 1.32, 0.2, 2.5, 4.1], "optB88-vdW": [0.05, 1.3, 0.4, 2.7, 4.3], "RPBE": [0.01, 1.29, 0.5, 2.8, 4.4], "bonds_at_the_saddle": "C–C 2.00 Å", "log10_prefactor": 14.1}, {"step": "CHC* → CH* + C*", "times": "2", "rev-vdW-DF2": [-0.72, 0.72, 5.1, 6.4, 7.3], "r²SCAN+rVV10": [-0.79, 0.73, 5.1, 6.4, 7.3], "optB88-vdW": [-0.68, 0.74, 5.0, 6.3, 7.2], "RPBE": [-0.65, 0.76, 4.8, 6.1, 7.1], "bonds_at_the_saddle": "C–C 2.29 Å", "log10_prefactor": 12.8}, {"step": "CH* → C* + H*", "times": "3", "rev-vdW-DF2": [0.47, 1.1, 2.6, 4.5, 5.8], "r²SCAN+rVV10": [0.37, 1.05, 3.2, 4.9, 6.2], "optB88-vdW": [0.5, 1.9, 3.9, 5.3], "RPBE": [0.54, 1.9, 3.9, 5.3], "bonds_at_the_saddle": "C–H 1.53 Å", "log10_prefactor": 14.2}, {"step": "CHCCHCHC* + C* → CCHCHCCHC*", "times": "4", "rev-vdW-DF2": [-0.17, 1.11, 1.1, 3.2, 4.6], "r²SCAN+rVV10": [-0.1, 1.21, 0.0, 2.3, 3.9], "optB88-vdW": [-0.2, 1.07, 1.6, 3.5, 4.9], "RPBE": [-0.21, 1.1, 1.3, 3.3, 4.8], "bonds_at_the_saddle": "C–C 2.23 Å", "log10_prefactor": 13.0}, {"step": "CCHCHCCHC* + C* → CCHCHC(C)CHC*", "times": "4", "rev-vdW-DF2": [-0.07, 1.39, -2.1, 0.5, 2.3], "r²SCAN+rVV10": [0.01, 1.43, -2.6, 0.1, 1.9], "optB88-vdW": [-0.04, 1.46, -2.8, -0.1, 1.8], "RPBE": [-0.05, 1.56, -3.9, -1.1, 1.0], "bonds_at_the_saddle": "C–C 2.71 Å", "log10_prefactor": 12.7}, {"step": "2 CH* → C2H2*", "times": "13/2", "rev-vdW-DF2": [0.63, 1.26, -0.6, 1.8, 3.5], "r²SCAN+rVV10": [0.71, 1.31, -1.2, 1.3, 3.0], "optB88-vdW": [0.56, 1.23, -0.3, 2.0, 3.6], "RPBE": [0.58, 1.23, -0.3, 2.0, 3.6], "bonds_at_the_saddle": "C–C 2.33 Å", "log10_prefactor": 12.9}, {"step": "C2H2* + H* → CH2CH*", "times": "13/2", "rev-vdW-DF2": [0.35, 0.67, 5.7, 6.9, 7.8], "r²SCAN+rVV10": [0.48, 0.69, 5.4, 6.7, 7.6], "optB88-vdW": [0.29, 0.71, 5.3, 6.6, 7.5], "RPBE": [0.29, 0.67, 5.7, 6.9, 7.8], "bonds_at_the_saddle": "C–H 1.37 Å", "log10_prefactor": 12.8}, {"step": "CH2CH* + H* → C2H4*", "times": "13/2", "rev-vdW-DF2": [0.17, 0.45, 8.0, 8.8, 9.4], "r²SCAN+rVV10": [0.25, 0.45, 8.0, 8.8, 9.4], "optB88-vdW": [0.08, 0.48, 7.6, 8.5, 9.2], "RPBE": [0.06, 0.45, 8.0, 8.8, 9.4], "bonds_at_the_saddle": "C–H 1.48 Å", "log10_prefactor": 12.7}, {"step": "C2H4* → C2H4(g)", "times": "13/2", "rev-vdW-DF2": [1.39, 1.39, 2.7, 5.1, 6.8], "r²SCAN+rVV10": [1.6, 1.6, 0.4, 3.2, 5.2], "optB88-vdW": [1.35, 1.35, 3.1, 5.5, 7.1], "RPBE": [0.61, 0.61, 11.0, 12.0, 12.7], "log10_prefactor": 17.3}]}]}, "competing_reactions": {"fastest_steps_of_each_reactant_and_ligand": {"Ir(EtCp)(chd)*": [{"step": "Ir(EtCp)(chd)* → Ir(chd)* + (EtCp)*", "note": "Its top is the highest of several saddles.", "rev-vdW-DF2": [-2.9, 0.42, 9.3, 9.9, 10.4], "r²SCAN+rVV10": [-3.12, 0.38, 9.8, 10.3, 10.7], "optB88-vdW": [-2.75, 0.55, 8.0, 8.8, 9.4], "RPBE": [-2.21, 1.06, 2.5, 4.3, 5.6], "bonds_at_the_saddle": "Ir–C 2.13 Å", "log10_prefactor": 13.6}, {"step": "Ir(EtCp)(chd)* → Ir(cyclo[CH2CHCHCHCHCH])(EtCp)* + H*", "values": "as above"}, {"step": "Ir(EtCp)(chd)* → Ir(cyclo[C(CHCH3)CHCHCHCH])(chd)* + H*", "rev-vdW-DF2": [-2.99, 0.61, 8.1, 9.1, 9.9], "r²SCAN+rVV10": [-3.33, 0.62, 7.9, 9.0, 9.8], "optB88-vdW": [-2.77, 0.73, 6.8, 8.0, 9.0], "RPBE": [-1.42, 0.77, 6.4, 7.7, 8.7], "bonds_at_the_saddle": "C–H 1.44 Å", "log10_prefactor": 14.5}, {"step": "Ir(EtCp)(chd)* → Ir(EtCp)(chd)(g)", "rev-vdW-DF2": [1.29, 1.29, 5.0, 7.3, 9.0], "r²SCAN+rVV10": [1.71, 1.71, 0.5, 3.6, 5.8], "optB88-vdW": [1.39, 1.39, 3.9, 6.4, 8.2], "RPBE": [-0.55, 0.0, 13.0, 13.1, 13.1], "log10_prefactor": 18.7}], "CH3CH2OH*": [{"step": "CH3CH2OH* → CH3CH2OH(g)", "rev-vdW-DF2": [0.79, 0.79, 8.8, 10.1, 11.0], "r²SCAN+rVV10": [1.0, 1.0, 6.5, 8.3, 9.4], "optB88-vdW": [0.83, 0.83, 8.4, 9.8, 10.7], "RPBE": [-0.04, 0.0, 13.0, 13.1, 13.1], "log10_prefactor": 17.0}, {"step": "CH3CH2OH* → CH3CHOH* + H*", "values": "as above"}, {"step": "CH3CH2OH* → CH3CH2O* + H*", "rev-vdW-DF2": [0.1, 0.71, 7.0, 7.9, 8.6], "r²SCAN+rVV10": [0.02, 0.77, 6.2, 7.3, 8.1], "optB88-vdW": [0.11, 0.75, 6.5, 7.6, 8.3], "RPBE": [0.3, 0.74, 6.6, 7.6, 8.4], "bonds_at_the_saddle": "O–H 1.45 Å", "log10_prefactor": 14.1}], "(EtCp)*": [{"step": "(EtCp)* → cyclo[C(CHCH3)CHCHCHCH]* + H*", "rev-vdW-DF2": [-0.56, 0.42, 9.7, 10.3, 10.8], "r²SCAN+rVV10": [-0.69, 0.35, 10.5, 10.9, 11.3], "optB88-vdW": [-0.5, 0.51, 8.7, 9.5, 10.0], "RPBE": [-0.36, 0.56, 8.2, 9.0, 9.7], "bonds_at_the_saddle": "C–H 1.39 Å", "log10_prefactor": 14.0}], "chd*": [{"step": "chd* → cyclo[CH2CHCHCHCHCH]* + H*", "rev-vdW-DF2": [-0.48, 0.44, 9.2, 9.8, 10.3], "r²SCAN+rVV10": [-0.6, 0.4, 9.6, 10.2, 10.6], "optB88-vdW": [-0.42, 0.53, 8.2, 9.0, 9.6], "RPBE": [-0.35, 0.56, 7.9, 8.8, 9.4], "bonds_at_the_saddle": "C–H 1.48 Å", "log10_prefactor": 13.7}, {"step": "chd* → chd(g)", "rev-vdW-DF2": [2.53, 2.53, -7.9, -3.2, 0.0], "r²SCAN+rVV10": [2.96, 2.96, -12.5, -7.0, -3.3], "optB88-vdW": [2.38, 2.38, -6.3, -1.9, 1.1], "RPBE": [0.81, 0.81, 10.5, 11.9, 12.9], "log10_prefactor": 19.0}]}, "the_precursor_alone": {"about": "One dose and purge of the precursor on the clean face at 400 °C, in rev-vdW-DF2's simulation.", "gases_given_off_less_taken_up_per_nm2": {"H2(g)": 7.2, "C6H6(g)": 0.3}, "left_on_each_nm2": {"CCHCHC(C)CHC*": 1.3, "CCHCHCHC*": 1.1, "CCHCHC*": 0.45, "C*": 0.38}, "one_of_its_routes": "Ir(EtCp)(chd)(g) → Ir(s) + C6H6(g) + CCHCHC(C)CHC* + 4 H2(g)", "steps": [{"step": "Ir(EtCp)(chd)(g) → Ir(EtCp)(chd)*", "values": "as above"}, {"step": "Ir(EtCp)(chd)* → Ir(chd)* + (EtCp)*", "values": "as above"}, {"step": "Ir(chd)* → Ir(cyclo[CH2CHCHCHCHCH])* + H*", "rev-vdW-DF2": [-0.08, 0.57, 8.1, 8.8, 9.4], "r²SCAN+rVV10": [-0.14, 0.59, 7.8, 8.7, 9.2], "optB88-vdW": [-0.04, 0.58, 8.0, 8.8, 9.3], "RPBE": [0.04, 0.87, 4.9, 6.2, 7.2], "bonds_at_the_saddle": "C–H 1.53 Å", "log10_prefactor": 13.9}, {"step": "(EtCp)* → cyclo[C(CHCH3)CHCHCHCH]* + H*", "values": "as above"}, {"step": "Ir(cyclo[CH2CHCHCHCHCH])* → Ir* + cyclo[CH2CHCHCHCHCH]*", "rev-vdW-DF2": [0.1, 0.68, 4.5, 5.6, 6.4], "r²SCAN+rVV10": [0.0, 0.62, 5.2, 6.2, 6.9], "optB88-vdW": [0.19, 0.78, 3.5, 4.8, 5.7], "RPBE": [0.91, 1.55, -4.7, -2.0, -0.1], "bonds_at_the_saddle": "Ir–C 2.31 Å", "log10_prefactor": 11.6}, {"step": "cyclo[C(CHCH3)CHCHCHCH]* → cyclo[C(CHCH2)CHCHCHCH]* + H*", "values": "as above"}, {"step": "cyclo[C(CHCH2)CHCHCHCH]* → cyclo[C(CHCH)CHCHCHCH]* + H*", "values": "as above"}, {"step": "cyclo[C(CHCH)CHCHCHCH]* → cyclo[C(CHC)CHCHCHCH]* + H*", "values": "as above"}, {"step": "cyclo[C(CHC)CHCHCHCH]* → cyclo[C(CHC)CCHCHCH]* + H*", "values": "as above"}, {"step": "cyclo[CH2CHCHCHCHCH]* → C6H6* + H*", "values": "as above"}, {"step": "cyclo[C(CHC)CCHCHCH]* → cyclo[C(CHC)CCCHCH]* + H*", "values": "as above"}, {"step": "cyclo[C(CHC)CCCHCH]* → CCHCHC(C)CHC*", "values": "as above"}, {"step": "C6H6* → C6H6(g)", "rev-vdW-DF2": [2.29, 2.29, -6.0, -1.8, 1.1], "r²SCAN+rVV10": [2.73, 2.73, -10.8, -5.8, -2.3], "optB88-vdW": [2.04, 2.04, -3.4, 0.3, 2.9], "RPBE": [0.5, 0.5, 13.0, 13.1, 13.1], "log10_prefactor": 18.3}, {"step": "2 H* → H2*", "times": "4", "rev-vdW-DF2": [0.96, 1.01, 4.0, 6.0, 7.3], "r²SCAN+rVV10": [1.18, 1.19, 2.2, 4.4, 6.0], "optB88-vdW": [0.88, 0.95, 4.7, 6.5, 7.8], "RPBE": [0.77, 0.93, 4.9, 6.7, 7.9], "bonds_at_the_saddle": "H–H 0.76 Å", "log10_prefactor": 14.9}, {"step": "H2* → H2(g)", "times": "4", "rev-vdW-DF2": [0.05, 0.05, 11.1, 11.0, 11.0], "r²SCAN+rVV10": [0.06, 0.06, 11.0, 10.9, 10.9], "optB88-vdW": [0.06, 0.06, 11.0, 10.9, 10.9], "RPBE": [-0.02, 0.0, 11.8, 11.6, 11.5], "log10_prefactor": 11.4}, {"step": "Ir* → Ir(s)", "values": "as above"}]}, "by_thermodynamics": {"about": "Each reactant's most favourable overall reaction by itself or with the film, whatever its rate, among the calculated solids and this network's gases, by rev-vdW-DF2's free energy at 300 °C.", "Ir(EtCp)(chd)": {"reaction": "Ir(EtCp)(chd)(g) → Ir(s) + 35/4 C(s) + 17/4 CH4(g)", "electronic energy, and free energy at 200, 300 and 400 °C with each gas at 1 bar, in eV": {"rev-vdW-DF2": [-5.58, -7.75, -8.15, -8.54], "r²SCAN+rVV10": [-5.75, -7.93, -8.33, -8.71], "optB88-vdW": [-5.77, -7.94, -8.34, -8.73], "RPBE": [-4.66, -6.84, -7.24, -7.62]}, "agreement": "The functionals agree on the sign at 300 °C, where they differ by up to 1.10 eV, or 14% of its mean size."}, "CH3CH2OH": {"reaction": "CH3CH2OH(g) → 1/2 CO2(g) + 3/2 CH4(g)", "electronic energy, and free energy at 200, 300 and 400 °C with each gas at 1 bar, in eV": {"rev-vdW-DF2": [-0.68, -1.36, -1.48, -1.6], "r²SCAN+rVV10": [-0.68, -1.36, -1.48, -1.6], "optB88-vdW": [-0.71, -1.52, -1.63], "RPBE": [-0.92, -1.61, -1.72, -1.84]}}}, "decomposition_in_the_gas": {"method": "Single points in Gaussian bases in our DFT code, on PBE0-D3(BJ) structures, for the single steps that a search with the learned potential OrbMol-v2 found likeliest. Saddles have transition-state theory's rates, and bonds that break without one a ceiling, from rejoining at every collision. The rates are for 10 Pa of the vapour in 100 Pa of N2, and are forward ones alone, so less is lost where the products rejoin. Surfaces, chains and routes of several steps aren't counted, and can be far faster. Against 5 measured rates of silanes' and aluminium alkyls' eliminations at high pressure, the rates were off by a mean factor of 18.1 in ωB97M-V, 19.8 in PBE0-D3(BJ) and 86.0 in r²SCAN-D4. As free-energy barriers, in ωB97M-V, 8 differences between them of over 0.2 eV (0.68 on average) were 29% off, and 100% had the right sign. So ωB97M-V missed our pass mark (tenfold, with differences under 50% off and 85% right in sign). No transition metal's rate was checked, nor the slowing at low pressure. These rates aren't in the simulation.", "Ir(EtCp)(chd)": {"fastest_at_400_°C": "Ir(EtCp)(chd) → Ir(cyclo[C(CH2)CHCHCHCH])(chd) + CH3", "doubts": ["A cyclic diene can pass its hydrogens to the metal and on to another ligand, or lose them as H2, in several steps, which the total lacks."], "log10 of a ceiling on the calculated channels' forward rate per second at 200, 300 and 400 °C": {"ωB97M-V": [-18.8, -12.1, -7.4], "PBE0-D3(BJ)": [-17.1, -10.7, -6.2], "r²SCAN-D4": [-13.6, -7.8, -3.8], "ωB97M(2)": [-19.1, -12.3, -7.6], "CCSD(T)": [-18.1, -11.6, -7.0]}}, "CH3CH2OH": {"fastest_at_400_°C": "CH3CH2OH → C2H4 + H2O", "log10 of the calculated channels' forward rate per second at 200, 300 and 400 °C": {"ωB97M-V": [-16.4, -11.2, -7.5], "PBE0-D3(BJ)": [-16.1, -10.9, -7.2], "r²SCAN-D4": [-14.7, -9.7, -6.2], "ωB97M(2)": [-16.9, -11.6, -7.8], "CCSD(T)": [-17.1, -11.8, -7.9]}}}}, "simulated_growth": {"about": "Simulated every 25 °C. Growth is the metal's atoms a nm² in the last cycle, and counts from 0.15. It's unlimited, as in chemical vapour deposition, if it's over 30 or if a dose of the precursor by itself still deposits over a quarter as much after 200 to 1,900 s of it, on the shared steps, which lack any traps or routes that this cycle's add. That deposit may then still be changing, by tenfold or more. What one reactant deposits otherwise is named at about that share, and etching is a net loss of the metal. Such rates assume an endless supply of gas. Self-limited growth needn't be saturated, since the cycle may clear the residues that stop a reactant by itself. A window is where growth is self-limited, the metal's share of the deposit is within 9 at.% of the film's, the precursor doesn't go on depositing with its residues, and no foreign solid is named. One is named only if it's favoured at the end of every dose (in unlimited growth, of the precursor's), among the elements and the incomplete set of compounds, nearly all binary, that were calculated. The face also has to hold over one atom a nm² of each of its foreign elements, even if only in whole ligands, so a solid may be favoured within a window too. Of several, the one that gains most for each of its atoms is named, though another may be more stable. All four functionals put every checked deposition from a halide, a carbonyl or RuO4 too far uphill, by about half of its enthalpy's mean size, so a lack of growth, or etching, may be false even where they agree.", "doubt": "The precursor's carbon has no sink in the model's main runs, so any that stays shuts the face, and limits the growth by assumption. A lack of deposition by the precursor alone, or a window's upper end, is therefore no sign that it's stable. In the other limit, if its carbon can also become graphite with no barrier, which may be too easy, the precursor alone first goes on depositing at 350 °C in rev-vdW-DF2. Only bare C atoms and chains become graphite, so any other fragments can jam the face, and delay that by over 100 K.", "rev-vdW-DF2": {"outcomes": {"50 to 650 °C": "no growth of Ir, with solid C favoured"}, "°C": [100, 150, 200, 250, 300, 350, 400], "Ir in a cycle": [0, 0, 0, 0, 0, 0, 0], "Ir from the precursor alone, with no sink for its carbon": [0, 0, 0, 0, 0, 0, 0], "Ir from the precursor alone, if its residues can form solids, and its carbon graphite, with no barrier": [0, 0, 0, 0, 0, 0.45, 3.6], "C left in broken ligands by its first dose": [16, 17, 17, 16, 17, 17, 17], "at_400_°C_where_the_cycles_give_no_growth": {"left_on_each_nm2": {"CCHCHC(C)CHC*": 1.7, "CCHCHCHC*": 0.93, "CCHCHC*": 0.68}, "most_limiting_step": "Ir(EtCp)(chd)* → Ir(chd)* + (EtCp)*, in the dose and purge of Ir(EtCp)(chd). Its barrier on the bare face is 0.42 eV. Made ten times faster both ways, it raises the growth a few cycles later from 0.0014 to 0.0071, the most of 37 tried that pile up no residue. Over the last 20 of 200 more cycles the mean growth is 0.0032 with that haste, and 0.0013 without."}}, "r²SCAN+rVV10": {"outcomes": {"50 to 650 °C": "no growth of Ir, with solid C favoured"}, "°C": [100, 150, 200, 250, 300, 350, 400], "Ir in a cycle": [0, 0, 0, 0, 0, 0, 0], "Ir from the precursor alone, with no sink for its carbon": [0, 0, 0, 0, 0, 0, 0], "Ir from the precursor alone, if its residues can form solids, and its carbon graphite, with no barrier": [0, 0, 0, 0, 0, 0, 2.2], "C left in broken ligands by its first dose": [17, 17, 18, 17, 17, 18, 18], "at_400_°C_where_the_cycles_give_no_growth": {"left_on_each_nm2": {"CCHCHC(C)CHC*": 1.5, "CCHCHCHC*": 1.3, "CCHCHC*": 0.78}, "most_limiting_step": "The face is still slowly filling with C, of which the doses remove less than they bring."}}, "optB88-vdW": {"outcomes": {"50 to 650 °C": "no growth of Ir, with solid C favoured"}, "°C": [100, 150, 200, 250, 300, 350, 400], "Ir in a cycle": [0, 0, 0, 0, 0, 0, 0], "Ir from the precursor alone, with no sink for its carbon": [0.018, 0, 0, 0, 0, 0, 0], "Ir from the precursor alone, if its residues can form solids, and its carbon graphite, with no barrier": [0.018, 0, 0, 0, 0, 0.87, 4.6], "C left in broken ligands by its first dose": [10, 15, 17, 17, 18, 18, 18], "at_400_°C_where_the_cycles_give_no_growth": {"left_on_each_nm2": {"CCHCHC(C)CHC*": 2.0, "CCHCHCHC*": 0.75, "CCHCHC*": 0.27}, "most_limiting_step": "Ir(EtCp)(chd)* → Ir(cyclo[CH2CHCHCHCHCH])(EtCp)* + H*, in the dose and purge of Ir(EtCp)(chd). Its barrier on the bare face is 0.51 eV. Made ten times faster both ways, it raises the growth a few cycles later from 0.00078 to 0.0064, the most of 10 tried that pile up no residue. Over the last 20 of 200 more cycles the mean growth is 0.0059 with that haste, and 0.00073 without."}}, "RPBE": {"outcomes": {"50 to 325 °C": "no growth of Ir", "350 to 650 °C": "no growth of Ir, with solid C favoured"}, "°C": [100, 150, 200, 250, 300, 350, 400], "Ir in a cycle": [0, 0, 0, 0, 0, 0, 0], "Ir from the precursor alone, with no sink for its carbon": [0, 0, 0, 0, 0, 0, 0], "Ir from the precursor alone, if its residues can form solids, and its carbon graphite, with no barrier": [0, 0, 0, 0, 0, 0, 0], "C left in broken ligands by its first dose": [0, 0, 0, 0, 0, 0, 0], "at_400_°C_where_the_cycles_give_no_growth": {"most_limiting_step": "The face is still slowly filling with C, of which the doses remove less than they bring."}}, "rev-vdW-DF2, if every adsorbate crowds every other": {"50 to 650 °C": "no growth of Ir, with solid C favoured"}}, "one_simulated_cycle": {"about": "Cycle 100 of rev-vdW-DF2's simulation at 400 °C, on each nm². Only the largest amounts are given.", "doses": [{"dose": "Ir(EtCp)(chd)", "gases_given_off_less_taken_up": {}, "left_after_its_purge": {"CCHCHC(C)CHC*": 1.7, "CCHCHC*": 0.67}}, {"dose": "CH3CH2OH", "gases_given_off_less_taken_up": {"H2(g)": 0.033, "CH3CH2OH(g)": -0.032, "CH3CHO(g)": 0.029}, "left_after_its_purge": {"CCHCHC(C)CHC*": 1.7, "CCHCHCHC*": 0.93, "CCHCHC*": 0.68}}]}, "simulated_window_up_to_400_°C": {"rev-vdW-DF2": "none", "r²SCAN+rVV10": "none", "optB88-vdW": "none", "RPBE": "none", "agreement": "No functional has one.", "rev-vdW-DF2, if every adsorbate crowds every other": "none"}}